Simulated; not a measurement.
{"formula": "BaCoN3", "space_group": "C2/m", "property": "orbital make-up of the electronic states", "method": {"name": "r²SCAN, with Löwdin's projections of the states", "program": "our DFT code", "known_error": "In our tests on 61 crystals, our DFT code and VASP agreed within 0.05 eV on a centre and 1 point on a share nine times in ten, but another choice of orbitals often changes a share by 10 to 60% of itself, and typically moves a centre by 0.1 eV, or by 0.3 for an early metal's d and 0.7 for a metal's p."}, "notes": ["Our DFT code projects the states on free atoms' orbitals, made orthogonal by Löwdin's method, and our own script averages over energy, so counts and shares are approximate.", "A shell's centre is the mean energy of the middle 80% of its filled states, over all its element's atoms, and its marks are the means around their 10% and 90% points. Its count includes its share of the bonds, so a formally empty shell has one too.", "What a shell has below the lowest energy that is counted, as in the 2s bands of N, O and F, is left out, so its count can be short.", "Energies are from the valence-band top, and states are counted down to −12 eV, or −17 for Ba 5p. A shell may have gaps between its marks, so its centre is a mean and needn't be a level. Weight in a distant band can pull a mark far out, and the centre too.", "The shares of the highest filled and the lowest empty state are means over any states that are degenerate with them. Those within 0.3 eV can differ, since a flatter band nearby can outweigh that state.", "The rest of the states lies in shells that aren't named, such as most elements' outer s, or in no orbital, as between the atoms. Most metals' empty p shells aren't projected on, so their neighbours' counts and shares take in part of that weight.", "The empty d shell of Ba is projected on for the shares, and not for the counts.", "The d shell of Ba is wide enough to take in part of the neighbours' states, so its weight in the filled states can be too high.", "These states are calculated without spin–orbit coupling, which would split Ba 5p.", "The remaining notes are on the crystal's structure and ground state.", "r²SCAN can choose the wrong magnetic order, or give one to a crystal that really has none."], "caution": "The crystal's structure or ground state is in some doubt; see the notes after the results.", "structure": {"cell": {"a": 11.486, "b": 4.349, "c": 7.682, "beta": 100.87}, "sites": [["Ba", "4i", 0.1762, 0, 0.2788], ["Co", "4i", 0.4651, 0, 0.3585], ["N", "4i", 0.3541, 0, 0.993], ["N", "4i", 0.3803, 0, 0.533], ["N", "4i", 0.4032, 0, 0.1402]], "relaxed_in": "r²SCAN", "starting_structure": "a calculated one from the Open Quantum Materials Database"}, "values": {"filled_shells": {"Ba 5p": {"electrons_per_atom": 6.0, "centre_eV": -13.24, "lower_mark_eV": -14.0, "upper_mark_eV": -12.2}, "Co 3d": {"electrons_per_atom": 7.4, "centre_eV": -2.75, "lower_mark_eV": -5.3, "upper_mark_eV": -1.3}, "N 2p": {"electrons_per_atom": 3.6, "centre_eV": -5.44, "lower_mark_eV": -8.1, "upper_mark_eV": -1.3}}, "shares_within_0.3_eV_of_the_valence_band_top_percent": {"N 2p": 62, "Co 3d": 20, "Ba 5d": 12, "the rest": 6}, "shares_within_0.3_eV_of_the_conduction_band_bottom_percent": {"Co 3d": 64, "N 2p": 27, "Ba 5d": 7, "the rest": 2}, "shares_of_the_highest_filled_state_percent": {"N 2p": 64, "Co 3d": 19, "Ba 5d": 11, "the rest": 6}, "shares_of_the_lowest_empty_state_percent": {"Co 3d": 65, "N 2p": 22, "Ba 5d": 12, "the rest": 1}}, "ground_state": {"method": "r²SCAN", "program": "our DFT code", "energy_above_hull_meV_per_atom": 0, "magnetic_order": "antiferromagnetic"}, "notes_on_the_results": {"notes": ["The highest energy at which Ba 5p holds most of the states is −12.76 eV, and the next band begins 0.55 eV above that.", "The remaining notes are on the crystal's structure and ground state.", "Without a U, the gap in r²SCAN of a compound with moments on an open d shell can be several times too narrow."]}, "run_times": {"this_property": ["Our DFT code, r²SCAN single point with density of states, 2 runs (20 atoms, 80 k-points, 560-point k-mesh for the density of states, spin-polarised): 3.2 to 7.5 min each on 16 vCPUs.", "Of these, the runs added for the analysis of the shells (methods run: r²SCAN) used 52 vCPU-minutes.", "Of these, the runs added for the analysis of the band edges (methods run: r²SCAN) used 2.0 vCPU-hours.", "A calculation may also rest on runs that weren't added for it."]}}